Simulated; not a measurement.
{"formula": "RuZnGe4", "space_group": "I4/mcm", "property": "electric field gradients and quadrupole couplings", "method": {"name": "r²SCAN", "program": "dft", "known_error": "In our tests on 74 crystals, 83 quadrupole couplings of various elements lay typically 10% from the measured ones, and within 25% four times in five, though small ones can be far off."}, "notes": ["The gradients are for atoms at rest. Vzz is the tensor's principal value of largest size. A coupling is the size of eQVzz/h, for the isotope's tabulated quadrupole moment Q (Stone, IAEA, INDC(NDS)-0833, 2021)."], "caution": "Some of these results are doubtful; see the notes after them.", "values": {"sites": {"Ru": {"Vzz_1e21_V_per_m2": null}, "Zn": {"Vzz_1e21_V_per_m2": -8.41, "asymmetry": 0.0, "Vzz_axis": "along c (towards a neighbouring Ru)", "isotope": "67Zn", "quadrupole_coupling_size_MHz": 24.8, "highest_NQR_line_MHz": 7.44}, "Ge": {"Vzz_1e21_V_per_m2": 4.84, "asymmetry": 0.67, "isotope": "73Ge", "quadrupole_coupling_size_MHz": 22.9, "highest_NQR_line_MHz": 3.68}}}, "structure": {"cell": {"a": 6.2, "c": 10.139}, "sites": [["Ru", "4a", 0, 0, 0.25], ["Zn", "4c", 0, 0, 0], ["Ge", "16l", 0.1465, 0.6465, 0.1373]], "relaxed_in": "r²SCAN", "starting_structure": "a calculated one from the Alexandria database"}, "ground_state": {"method": "r²SCAN", "program": "dft", "energy_above_hull_meV_per_atom": 92, "magnetic_order": "none"}, "notes_on_the_results": {"notes": ["In 10²¹ V/m², Vzz comes out as +0.34 (asymmetry 0.00) at Ru. That isn't given as a value, since it changes much with the k-points.", "At Ge, a coarser mesh of k-points may change the gradient by up to a quarter, or by 0.04 × 10²¹ V/m² where it is small."]}, "run_times": {"this_property": ["r²SCAN single point with electric field gradients (12 atoms, 1,024 k-points): 9 s on 16 vCPUs (AMD EPYC).", "r²SCAN single point with electric field gradients (12 atoms, 432 k-points): 26 s on 4 vCPUs (Intel Xeon).", "Together these used 4.1 vCPU-minutes."]}}